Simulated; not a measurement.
{"film": "MoSi2", "face": "tetragonal MoSi₂(112)", "precursor": "MoH2Cp2", "co_reactants": ["SiH3Cl"], "abbreviations": {"CpH": "cyclopentadiene, C5H6", "Cp": "cyclopentadienyl, C5H5"}, "about": "A calculated cycle of thermal atomic layer deposition (ALD), in growth on one face of the film itself, so it says nothing of nucleation on another material. Its values are calculated, and use a measurement only where they say so. The precursor and the process may never have been tried, and volatility wasn't calculated. * marks an adsorbed species, (g) a gas and (s) a solid. Formulas show which atoms are joined, and no multiple bonds.", "caveat": "In rev-vdW-DF2's tests of this slab with Cl, CO and an adatom, a finer k-mesh than the energies' moved an energy of adsorption by up to 0.02 eV (1.8%), a wider cell (where the site was the same) by 0.03 eV (2.3%), and more held layers by 0.09 eV (7.4%), where the percentages are of those energies' mean size. Its outer atoms shift off their symmetric places, in patterns that lie within 0.02 eV a cell of one another. The film is taken to be this form of the crystal, though it may grow in another, or be amorphous.", "series": ["Thermal ALD on tetragonal MoSi₂(112) with SiH3Cl, in which the metal's precursor changes", "Thermal ALD on tetragonal MoSi₂(112) from MoH2Cp2, in which the co-reactant changes", "Thermal ALD from MoH2Cp2 and SiH3Cl, in which the film or its face changes"], "conditions": "MoH2Cp2 at 10 Pa for 2 s, then SiH3Cl at 100 Pa for 10 s, each followed by 5 s in vacuum.", "method": {"slab": "The slab was cut from the crystal at rev-vdW-DF2's lattice (a = 3.215, c = 7.867 Å), and is 8.3 Å thick, with its lowest 57% of atoms held and Si outermost. In rev-vdW-DF2 it had the lowest surface energy of 19 endings of 9 low-index faces that aren't polar, each in its smallest cell, at chemical potentials midway between those of the film's equilibria with its two neighbouring solids.", "dft": "Plane-wave PAW DFT in our DFT code. Each adsorbed fragment and each step was calculated alone on a slab about 11 to 14 Å wide. Learned potentials proposed poses and paths, and rev-vdW-DF2 gave the structures and the adsorbates' harmonic vibrations. r²SCAN+rVV10, optB88-vdW and RPBE are single points on those. optB88-vdW is close kin to rev-vdW-DF2, so their agreement shows little. RPBE has no dispersion, and can leave a molecule unbound on those structures, which acts as a false barrier to its landing, so its kinetics means little for bulky precursors.", "network": "The steps were listed by rule: the loss of each ligand, the scissions of small fragments, chosen transfers of H and of ligands, and the ways to volatile products. A step outside that list may be faster. A metal complex or silane that any of our cycles doses is taken only in the pose in which it lands, even where a step makes it on the face. Some have a form that is lower by 0.2 to about 2 eV, so such a step can be far too slow. A larger ligand breaks down only by the one or two routes that a rough search with the learned potential PET-MAD found easiest, and takes H in one order. That choice matters: for one Ru precursor, adding other cycles' carbon fragments cut the growth 7 to 600 times, and the precursor's own deposition thousands of times.", "rates": "Harmonic transition-state theory, on the adsorbates' own modes less a saddle's lowest, with those under 50 cm⁻¹ raised to that, and ideal gases with their full entropy. There's no tunnelling, and equivalent paths count once. Diffusion and a molecule's landing in its adsorbed state are assumed to have no barrier. An atom joins or leaves a solid, with no barrier, as a bare adatom. On a flat face a lone one usually lies well above the solid, so the last ligand may leave more easily at a real step or island. A metal atom can also do so with one of the face's O, as at a kink, and in a further run with one halogen. Either can give etching, which may or may not be real. Where DFT's layers of a compound film's own elements, or of Al or Zn, gather into islands, atoms also pass straight between those and the solids, which can speed etching as well as growth, though a step's values are a lone adatom's. Other atoms first have to leave theirs.", "simulation": "Our own mean-field rate equations, with 15 sites a nm² and nothing fitted to measurements, ran from the clean face for up to 100 cycles. Residues can go on building up for thousands, so even a growth that isn't marked as still changing may later fall, or stop. By-products never return, one with a metal, Si or B but no C or H leaves no faster than its vapour pressure in that functional allows (where it isn't also a reactant, and the calculated solids and 100 Pa of O2 can make it up; RPBE's is often many powers of ten above the others', and can give false etching), and the face keeps its structure. In a cycle, residues stay on top and block the face, and a solid that their chemical potentials favour is only noted. The precursor was also run by itself, on the steps that all its cycles on this face share, and once more with its metal's carbides, nitrides, oxides and phosphides free to grow and one atomic layer of the film within reach. Any carbon of its own can also become graphite, with no barrier, in a third such run, and in no other. In those three its own O, and its N except on a nitride, are crowded as its other fragments are. No other solid has a surface of its own, so the model can miss the growth of an oxide that ends a real window. The cycles ended sooner only where they repeated exactly, or were very slow to integrate. Any others are marked as still changing if their deposit varied by over 5% plus 0.005 atoms a nm² in the last 30, unless they swing. A swing's mean can depend on the time steps. The metal and each calculated compound of the film's two elements can grow, with no barrier to nucleation or to mixing, though a bare metal atom reaches a compound only through its pure solid, and one atomic layer of the earlier film can react in each cycle, or in the whole of a reactant's run by itself. Many windows rest on that depth. Si or B that nothing takes up stays adsorbed, so its dose limits itself by assumption. Bare foreign adatoms that are under 1e-20 a site name no solid, unless the face also holds islands of them, or bare carbon chains.", "crowding": "A fragment's binding weakens as in DFT's layers of it, or of one with the same two or more atoms other than H, and steeply beyond the densest, which a small cell can make too sharp for a large ligand. Any other, and NH3, is raised by the layer's spreading pressure times its van der Waals footprint, and if it's volatile by at most its binding. Any attraction in DFT's layers is left out, unless single atoms gather into islands. A gas with a calculated vapour pressure counts as volatile above 1e-4 Pa, a sharp switch that can itself start or stop the growth. Only this cycle's own layers lend their curves, so another cycle on this face may crowd the same fragment differently. A molecule that may lie on top of the layer takes almost no room, so one that evaporates slowly can pile up past a layer. A metal complex's saddle is raised as its reactants are, and any other by the mean of its two sides. There are no hydrogen bonds between unlike species, so NH3 and H2O are hindered too much. In 5678 of our rev-vdW-DF2 calculations of a fragment or a saddle in a layer of another, made after this rule was chosen, the mean rise was 0.52 eV, and 0.80 eV by this rule, whose mean error was 0.50 eV (77% of the rises' mean size). 40% of those layers were of O, CO, Cl or F, and 75% on pure metals. A full layer can jam, since a step's products need their whole size in it, which can give a false lack of growth. Growth can be very sensitive to those sizes: making one residue 7% smaller cut one cycle's a hundredfold, and giving fragments that differ only in H their own sizes, in place of one, moved some onsets by over 200 K, in several functionals alike. The model also assumes that H crowds only H, that bare metal atoms crowd only each other, that a co-reactant's own O, N, halogen, Si, B, Al or Zn species crowd only each other (but for O beside a halide or oxide precursor), and that all the rest crowd each other. In DFT's layers those groups do crowd each other. The assumption stands in for a real layer's defects and for reactions on top of it, so the groups' amounts can add up to more than a real face holds. One further run has a single group. Where a layer was calculated in two cells, and its lone fragment binds more strongly in the wider one than in the narrower, that gain is left out, as is any smaller repulsion."}, "checks_against_measurements": ["This model missed our pass mark against published processes (70% of each outcome right, and temperatures within 50 K, better than guessing their median and 75% in order). So did an earlier version, whose cases guided its changes. It ran at its own doses, on flat faces, and is fitted to no case, but wasn't built blind to any. Growth counted, self-limited or not, at any temperature that the paper tried, unless one foreign solid stayed favoured. The figures are rev-vdW-DF2's. Its new cases are too few for a pass. Of 6 processes that grew the metal, it grew it in 3, but all of those are just old cases with one more dose. In 6 that grew an oxide or a nitride, it grew no metal, but nothing else either. For 7 precursors, its temperatures of decomposition were a mean 219 K from the published ones (42% of the absolute temperature; +162 K with its sign), or 120 K (23%; +40 K) if their carbon can become graphite, against 85 K for guessing their median. Many of the published ones are only upper bounds, and one is disputed. On the old cases, which are no test of the changes, it grew the metal in 19 of the 24 that did (RPBE in 4, and rev-vdW-DF2 in 2 if every adsorbate crowds every other), and wrongly in 3 of the 11 that didn't. It was off by 78 K (16%; +58 K) in 18 lowest reported temperatures of growth, against 47 K for guessing, and by 267 K (50%; +255 K) in 8 of decomposition, or 126 K (24%; +37 K) with graphite, against 86 K. Temperatures outside 50 to 650 °C count as those ends, and without graphite 9 of the 15 precursors didn't decompose below 650 °C. Most of the processes that grew the metal burn the ligands of Ru, Rh or Ir, and none confirms the model's growth from a chloride, or of a silicide or an aluminide.", "Against the tabulated enthalpies of 26 whole reactions of 12 precursors (halides, carbonyls and RuO₄), for each molecule of precursor, the mean absolute error was 1.57 eV (47% of the mean size) in rev-vdW-DF2, 1.59 (47%) in r²SCAN+rVV10, 1.94 (57%) in optB88-vdW and 1.76 (52%) in RPBE. Every one was too far uphill in every method, so the methods' spread doesn't show this error. VASP repeated three of them in all but RPBE, and was a further 0.05 to 0.36 eV uphill (2% to 13% of the error). In rev-vdW-DF2, 93 differences between them of over 0.3 eV (5.1 on average) were 15% off, and 95% had the right sign. So rev-vdW-DF2 missed our pass mark (0.5 eV and 15%). For 3 that burn two precursors' ligands, the mean absolute error was 5.53 eV (8.9% of the mean size) in rev-vdW-DF2, 4.46 (7.1%) in r²SCAN+rVV10, 5.67 (9.1%) in optB88-vdW and 4.88 (7.8%) in RPBE. So rev-vdW-DF2 missed our pass mark (the same).", "Against 15 barriers of small molecules on Ru, Rh, Ir and NiAl, derived from measurements (three are those of functionals that match molecular beams, one of them RPBE), the mean absolute error was 0.41 eV (46% of the mean size) in rev-vdW-DF2, 0.50 (55%) in r²SCAN+rVV10, 0.35 (39%) in optB88-vdW and 0.16 (18%) in RPBE. On average rev-vdW-DF2 put the 7 from the gas 0.56 eV (77%) too low, the 5 splittings on the surface 0.29 eV (31%) too low and the 3 recombinations 0.28 eV (22%) too high. In rev-vdW-DF2, 29 differences between them of over 0.2 eV (0.87 on average) were 58% off, and 86% had the right sign. So rev-vdW-DF2 missed our pass mark (0.2 eV and 25%, with differences under 50% off and 85% right in sign). RPBE met it. Trends between faces are barely tested. No measured case had a halogen, a precursor or a large ligand, or was on Mo or a silicide.", "Against 9 binding energies of H, O and small molecules on Ru, Rh and Ir, derived from measurements, the mean absolute error was 0.33 eV (29% of the mean size) in rev-vdW-DF2, 0.49 (43%) in r²SCAN+rVV10, 0.33 (29%) in optB88-vdW and 0.29 (25%) in RPBE. In rev-vdW-DF2, all of them were too strong. RPBE's error is mostly that of NH₃ and two alkanes, which it binds too weakly or not at all. In rev-vdW-DF2, 7 differences between them of over 0.2 eV (0.61 on average) were 25% off, and 100% had the right sign. So rev-vdW-DF2 missed our pass mark (0.2 eV and 25%, with differences under 50% off and 85% right in sign). Trends between faces are barely tested. No measured case had a halogen, a precursor or a large ligand, or was on Mo or a compound."], "this_network": {"fragments": 77, "steps": {"with a saddle": 101, "with no saddle on their lowest proposed path": 5, "with an estimated top": 3, "dropped, since a fragment of theirs falls apart by itself": 1}, "layers": 14}, "how_steps_are_given": "Each functional's list is the reaction energy and the barrier (electronic, in eV), and log10 of the rate constant per second at 200, 300 and 400 °C. All are for the bare face, and count from reactants that lie apart, so crowding changes them. A rate is the constant times each reactant's coverage, and a landing's is for one site at its dose's pressure. The bonds and the prefactor are rev-vdW-DF2's, and the prefactor goes with the electronic barrier at 300 °C. The lists of fastest steps rank only scissions, chosen transfers and desorption, and not additions or most other reverse steps, which may be faster.", "cycle": {"simulation": "rev-vdW-DF2's at 650 °C", "outcome": "self-limited growth, with solid SiC favoured", "its last cycle's balance for each Mo atom, to two figures, without traces but with side reactions, which an endless supply of gas can make huge": "MoH2Cp2(g) + 3.4 SiH3Cl(g) → MoSi2(s) + 0.68 CpH(g) + 1.4 SiCl2(g) + 3.3 C2H2(g) + 5.4 H2(g) + 0.63 HCl(g)", "route": "One closed route along that cycle's net flows, for one unit of MoSi2. Others run beside it, so its net reaction needn't be the balance.", "net": {"reaction": "MoH2Cp2(g) + 4 SiH3Cl(g) → MoSi2(s) + CpH(g) + 2 SiCl2(g) + 5/2 C2H2(g) + 13/2 H2(g)", "electronic energy, and free energy at 200, 300 and 400 °C with each gas at 1 bar, in eV": {"rev-vdW-DF2": [6.28, 1.27, 0.33, -0.62], "r²SCAN+rVV10": [7.35, 2.34, 1.4, 0.45], "optB88-vdW": [6.54, 1.52, 0.58, -0.37], "RPBE": [5.89, 0.88, -0.07, -1.01]}, "agreement": "The functionals disagree on the sign at 300 °C, where they differ by up to 1.47 eV, or 247% of its mean size.", "by_other_methods": {"about": "Enthalpy at 298 K, partly from measurement. The gases and the solid's free atoms are in each method, in Gaussians, with rev-vdW-DF2's vibrations. The atoms condense by their elements' measured enthalpies of sublimation (CRC Handbook, 2000), and a compound forms from its elements in rev-vdW-DF2. It has no spin–orbit coupling, whose lowering of a heavy atom would put deposition further downhill. No rate or simulation uses it. Against the tabulated enthalpies of 12 reductions of gaseous halides and oxides by H₂, the mean absolute error was 0.46 eV (20% of the mean size) in ωB97M-V, 0.55 (23%) in ωB97M(2) and 0.35 (15%) in CCSD(T). So ωB97M-V missed our pass mark (0.5 eV and 15%). On the 26 reactions by which the slabs' methods were checked, the mean absolute error was 0.72 eV (21% of the mean size) in ωB97M-V, 0.85 (25%) in ωB97M(2) and 0.32 (9.4%) in CCSD(T). On the 3 that burn ligands, the mean absolute error was 1.68 eV (2.7% of the mean size) in ωB97M-V, 1.68 (2.7%) in ωB97M(2) and 0.32 (2.1%) in CCSD(T) (on the 1 that gave a value). No scored case had Rh or Ir.", "enthalpy_at_25_°C_eV": {"CCSD(T)": 5.45, "ωB97M-V": 5.42, "ωB97M(2)": 6.07}}}, "doses": [{"dose": "MoH2Cp2", "sum": "MoH2Cp2(g) → Mo(cyclo[CCHCHCHCH])* + CpH(g) + H2(g)", "steps": [{"step": "MoH2Cp2(g) → MoH2Cp2*", "rev-vdW-DF2": [-1.34, 0.0, 3.7, 3.7, 3.7], "r²SCAN+rVV10": [-1.46, 0.0, 3.7, 3.7, 3.7], "optB88-vdW": [-1.41, 0.0, 3.7, 3.7, 3.7], "RPBE": [-0.1, 0.0, -0.4, -0.4, -0.3]}, {"step": "MoH2Cp2* → MoHCp2* + H*", "rev-vdW-DF2": [-0.91, 0.37, 9.5, 10.1, 10.6], "r²SCAN+rVV10": [-1.05, 0.4, 9.2, 9.9, 10.3], "optB88-vdW": [-0.89, 0.42, 9.0, 9.7, 10.2], "RPBE": [-0.46, 0.55, 7.6, 8.5, 9.2], "bonds_at_the_saddle": "Mo–H 2.12 Å", "log10_prefactor": 13.4}, {"step": "MoHCp2* → MoCp2* + H*", "rev-vdW-DF2": [-0.37, 0.35, 10.4, 11.0, 11.5], "r²SCAN+rVV10": [-0.46, 0.35, 10.4, 11.0, 11.4], "optB88-vdW": [-0.42, 0.36, 10.3, 11.0, 11.4], "RPBE": [-0.48, 0.31, 10.8, 11.4, 11.8], "bonds_at_the_saddle": "Mo–H 2.54 Å", "log10_prefactor": 14.1}, {"step": "MoCp2* → Mo(Cp)* + (Cp)*", "rev-vdW-DF2": [-1.89, 0.35, 9.7, 10.3, 10.8], "r²SCAN+rVV10": [-1.99, 0.41, 9.1, 9.8, 10.3], "optB88-vdW": [-1.82, 0.35, 9.7, 10.4, 10.8], "RPBE": [-2.09, 0.25, 10.8, 11.2, 11.5], "bonds_at_the_saddle": "Mo–C 2.69 Å", "log10_prefactor": 13.4}, {"step": "Mo(Cp)* → Mo(cyclo[CCHCHCHCH])* + H*", "rev-vdW-DF2": [0.13, 2.1, -8.1, -4.4, -1.9], "r²SCAN+rVV10": [0.09, 2.23, -9.4, -5.6, -2.8], "optB88-vdW": [0.12, 2.16, -8.7, -5.0, -2.3], "RPBE": [0.18, 2.22, -9.4, -5.5, -2.8], "bonds_at_the_saddle": "C–H 1.75 Å", "log10_prefactor": 14.0}, {"step": "(Cp)* + H* → CpH*", "rev-vdW-DF2": [-0.27, 0.92, 4.2, 5.9, 7.1], "r²SCAN+rVV10": [-0.23, 1.03, 3.1, 5.0, 6.3], "optB88-vdW": [-0.24, 0.97, 3.8, 5.5, 6.7], "RPBE": [-0.26, 0.83, 5.2, 6.7, 7.8], "bonds_at_the_saddle": "C–H 1.63 Å", "log10_prefactor": 14.0}, {"step": "CpH* → CpH(g)", "rev-vdW-DF2": [1.83, 1.83, -0.4, 2.9, 5.1], "r²SCAN+rVV10": [1.97, 1.97, -1.8, 1.7, 4.1], "optB88-vdW": [1.85, 1.85, -0.6, 2.7, 5.0], "RPBE": [0.84, 0.84, 10.2, 11.6, 12.5], "log10_prefactor": 19.0}, {"step": "2 H* → H2*", "rev-vdW-DF2": [0.98, 1.68, -3.9, -0.9, 1.2], "r²SCAN+rVV10": [1.19, 1.86, -5.8, -2.5, -0.1], "optB88-vdW": [1.0, 1.76, -4.7, -1.6, 0.6], "RPBE": [0.97, 1.75, -4.6, -1.5, 0.7], "bonds_at_the_saddle": "H–H 0.95 Å", "log10_prefactor": 13.8}, {"step": "H2* → H2(g)", "rev-vdW-DF2": [0.06, 0.06, 11.5, 11.4, 11.4], "r²SCAN+rVV10": [0.06, 0.06, 11.5, 11.5, 11.4], "optB88-vdW": [0.08, 0.08, 11.3, 11.3, 11.2], "RPBE": [-0.02, 0.0, 12.3, 12.1, 12.0], "log10_prefactor": 12.0}]}, {"dose": "SiH3Cl", "sum": "Mo(cyclo[CCHCHCHCH])* + 4 SiH3Cl(g) → MoSi2(s) + 2 SiCl2(g) + 5/2 C2H2(g) + 11/2 H2(g)", "steps": [{"step": "Mo(cyclo[CCHCHCHCH])* → Mo* + cyclo[CCHCHCHCH]*", "rev-vdW-DF2": [2.08, 3.1, -18.3, -12.6, -8.6], "r²SCAN+rVV10": [2.21, 3.34, -20.9, -14.7, -10.4], "optB88-vdW": [2.04, 2.93, -16.5, -11.1, -7.3], "RPBE": [2.17, 2.85, -15.6, -10.4, -6.7], "bonds_at_the_saddle": "Mo–C 3.40 Å", "log10_prefactor": 14.7}, {"step": "cyclo[CCHCHCHCH]* → CHCHCHCHC*", "rev-vdW-DF2": [-0.31, 0.82, 4.7, 6.1, 7.2], "r²SCAN+rVV10": [-0.44, 0.77, 5.2, 6.6, 7.5], "optB88-vdW": [-0.37, 0.81, 4.8, 6.2, 7.2], "RPBE": [-0.12, 0.84, 4.5, 5.9, 7.0], "bonds_at_the_saddle": "C–C 2.12 Å", "log10_prefactor": 13.4}, {"step": "CHCHCHCHC* → CHCHCHCH* + C*", "rev-vdW-DF2": [1.33, 2.41, -11.2, -6.8, -3.6], "r²SCAN+rVV10": [1.43, 2.61, -13.4, -8.5, -5.1], "optB88-vdW": [1.28, 2.3, -10.0, -5.8, -2.8], "RPBE": [1.16, 2.25, -9.6, -5.4, -2.4], "bonds_at_the_saddle": "C–C 2.89 Å", "log10_prefactor": 14.4}, {"step": "CHCHCHCH* → CHCHCHC* + H*", "rev-vdW-DF2": [-0.33, 0.84, 5.6, 7.0, 7.9], "r²SCAN+rVV10": [-0.37, 0.98, 4.1, 5.8, 6.9], "optB88-vdW": [-0.36, 0.86, 5.4, 6.8, 7.8], "RPBE": [-0.28, 0.81, 6.0, 7.3, 8.2], "bonds_at_the_saddle": "C–H 1.52 Å", "log10_prefactor": 14.4}, {"step": "CHCHCHC* → CHCHCH* + C*", "rev-vdW-DF2": [1.12, 1.88, -6.5, -3.1, -0.7], "r²SCAN+rVV10": [1.16, 1.95, -7.2, -3.6, -1.1], "optB88-vdW": [1.08, 1.92, -6.8, -3.4, -0.9], "RPBE": [1.09, 1.98, -7.5, -3.9, -1.4], "bonds_at_the_saddle": "C–C 2.07 Å", "log10_prefactor": 13.5}, {"step": "SiH3Cl(g) → SiH3Cl*", "times": "4", "rev-vdW-DF2": [-0.34, 0.0, 5.0, 5.0, 4.9], "r²SCAN+rVV10": [-0.35, 0.0, 5.0, 5.0, 4.9], "optB88-vdW": [-0.4, 0.0, 5.0, 5.0, 4.9], "RPBE": [0.14, 0.14, 1.0, 1.5, 1.9]}, {"step": "CHCHCH* → C2H2* + CH*", "rev-vdW-DF2": [-0.21, 1.11, 1.6, 3.6, 5.0], "r²SCAN+rVV10": [-0.33, 1.17, 1.0, 3.1, 4.5], "optB88-vdW": [-0.18, 1.17, 1.0, 3.1, 4.6], "RPBE": [0.01, 1.26, 0.1, 2.3, 3.9], "bonds_at_the_saddle": "C–C 1.83 Å", "log10_prefactor": 13.4}, {"step": "SiH3Cl* → SiH2Cl* + H*", "times": "4", "rev-vdW-DF2": [-1.08, 0.33, 8.6, 9.1, 9.4], "r²SCAN+rVV10": [-1.24, 0.36, 8.3, 8.8, 9.2], "optB88-vdW": [-1.08, 0.41, 7.7, 8.3, 8.8], "RPBE": [-1.09, 0.34, 8.5, 8.9, 9.3], "bonds_at_the_saddle": "Si–H 1.61 Å", "log10_prefactor": 12.0}, {"step": "SiH2Cl* → SiHCl* + H*", "times": "4", "note": "Its lowest proposed path had no saddle. Any further barrier is the height of a pose on that path over the lowest one.", "rev-vdW-DF2": [-0.34, 0.4, 7.8, 8.5, 9.0], "r²SCAN+rVV10": [-0.44, 0.35, 8.2, 8.9, 9.3], "optB88-vdW": [-0.26, 0.5, 6.6, 7.5, 8.2], "RPBE": [-0.21, 0.6, 5.6, 6.7, 7.5], "log10_prefactor": 12.0}, {"step": "SiHCl* → SiCl* + H*", "times": "4", "rev-vdW-DF2": [-0.14, 0.6, 6.9, 7.9, 8.7], "r²SCAN+rVV10": [-0.18, 0.69, 5.9, 7.1, 8.0], "optB88-vdW": [-0.06, 0.65, 6.3, 7.5, 8.3], "RPBE": [-0.19, 0.63, 6.5, 7.6, 8.4], "bonds_at_the_saddle": "Si–H 1.98 Å", "log10_prefactor": 13.2}, {"step": "SiCl* → Cl* + Si*", "times": "2", "rev-vdW-DF2": [-0.59, 0.3, 9.5, 10.1, 10.4], "r²SCAN+rVV10": [-0.56, 0.52, 7.2, 8.1, 8.8], "optB88-vdW": [-0.61, 0.23, 10.3, 10.7, 11.0], "RPBE": [-0.62, 0.35, 9.0, 9.6, 10.1], "bonds_at_the_saddle": "Si–Cl 2.22 Å", "log10_prefactor": 12.7}, {"step": "SiCl* + Cl* → SiCl2*", "times": "2", "rev-vdW-DF2": [0.26, 0.56, 6.3, 7.3, 8.1], "r²SCAN+rVV10": [0.31, 0.68, 5.0, 6.3, 7.1], "optB88-vdW": [0.18, 0.5, 6.9, 7.8, 8.5], "RPBE": [0.37, 0.69, 4.9, 6.2, 7.1], "bonds_at_the_saddle": "Cl–Si 2.32 Å", "log10_prefactor": 12.2}, {"step": "SiCl2* → SiCl2(g)", "times": "2", "rev-vdW-DF2": [2.14, 2.14, -4.7, -1.0, 1.7], "r²SCAN+rVV10": [2.51, 2.51, -8.7, -4.2, -1.1], "optB88-vdW": [2.11, 2.11, -4.4, -0.7, 1.8], "RPBE": [1.42, 1.42, 3.0, 5.4, 7.0], "log10_prefactor": 17.9}, {"step": "CH* + C* → CHC*", "rev-vdW-DF2": [-0.61, 1.48, -2.4, 0.4, 2.3], "r²SCAN+rVV10": [-0.64, 1.64, -4.1, -1.1, 1.1], "optB88-vdW": [-0.55, 1.5, -2.6, 0.1, 2.1], "RPBE": [-0.65, 1.5, -2.6, 0.1, 2.1], "bonds_at_the_saddle": "C–C 1.85 Å", "log10_prefactor": 13.3}, {"step": "2 C* → C2*", "times": "1/2", "rev-vdW-DF2": [-0.5, 1.51, -2.4, 0.4, 2.3], "r²SCAN+rVV10": [-0.55, 1.57, -3.0, -0.2, 1.9], "optB88-vdW": [-0.42, 1.55, -2.9, 0.0, 2.0], "RPBE": [-0.57, 1.51, -2.4, 0.3, 2.3], "bonds_at_the_saddle": "C–C 1.92 Å", "log10_prefactor": 13.6}, {"step": "C2* + H* → CHC*", "times": "1/2", "rev-vdW-DF2": [-1.06, 1.01, 2.7, 4.5, 5.7], "r²SCAN+rVV10": [-1.11, 1.16, 1.0, 3.1, 4.6], "optB88-vdW": [-1.02, 1.01, 2.6, 4.5, 5.7], "RPBE": [-1.02, 1.08, 1.9, 3.8, 5.2], "bonds_at_the_saddle": "C–H 1.87 Å", "log10_prefactor": 13.3}, {"step": "CHC* + H* → C2H2*", "times": "3/2", "rev-vdW-DF2": [0.24, 1.21, 0.7, 2.9, 4.5], "r²SCAN+rVV10": [0.24, 1.29, -0.1, 2.3, 3.9], "optB88-vdW": [0.28, 1.27, 0.1, 2.4, 4.1], "RPBE": [0.26, 1.24, 0.5, 2.7, 4.3], "bonds_at_the_saddle": "C–H 1.77 Å", "log10_prefactor": 13.6}, {"step": "C2H2* → C2H2(g)", "times": "5/2", "rev-vdW-DF2": [2.32, 2.32, -6.7, -2.5, 0.4], "r²SCAN+rVV10": [2.58, 2.58, -9.5, -4.8, -1.5], "optB88-vdW": [2.24, 2.24, -5.8, -1.8, 1.1], "RPBE": [1.64, 1.64, 0.5, 3.5, 5.5], "log10_prefactor": 17.9}, {"step": "2 H* → H2*", "times": "11/2", "values": "as above"}, {"step": "H2* → H2(g)", "times": "11/2", "values": "as above"}, {"step": "Mo* → Mo(s)", "reaction_energy_eV": {"rev-vdW-DF2": -0.7, "r²SCAN+rVV10": -0.64, "optB88-vdW": -0.71, "RPBE": -0.48}}, {"step": "1/2 Mo(s) + Si* → 1/2 MoSi2(s)", "times": "2", "reaction_energy_eV": {"rev-vdW-DF2": -0.72, "r²SCAN+rVV10": -0.85, "optB88-vdW": -0.66, "RPBE": -0.72}}]}]}, "competing_reactions": {"fastest_steps_of_each_reactant_and_ligand": {"MoH2Cp2*": [{"step": "MoH2Cp2* → MoHCp2* + H*", "values": "as above"}, {"step": "MoH2Cp2* → MoH2Cp2(g)", "rev-vdW-DF2": [1.34, 1.34, 3.9, 6.2, 7.8], "r²SCAN+rVV10": [1.46, 1.46, 2.6, 5.2, 6.9], "optB88-vdW": [1.41, 1.41, 3.2, 5.6, 7.3], "RPBE": [0.1, 0.1, 13.0, 13.1, 13.1], "log10_prefactor": 18.0}, {"step": "MoH2Cp2* + H* → MoHCp2* + H2*", "rev-vdW-DF2": [0.07, 0.94, 3.1, 4.8, 5.9], "r²SCAN+rVV10": [0.14, 1.11, 1.4, 3.3, 4.7], "optB88-vdW": [0.11, 0.96, 2.9, 4.6, 5.8], "RPBE": [0.51, 1.01, 2.4, 4.2, 5.4], "bonds_at_the_saddle": "Mo–H 2.13 Å, H–H 0.92 Å", "log10_prefactor": 13.1}], "SiH3Cl*": [{"step": "SiH3Cl* → SiH3Cl(g)", "rev-vdW-DF2": [0.34, 0.34, 11.9, 12.3, 12.6], "r²SCAN+rVV10": [0.35, 0.35, 11.8, 12.2, 12.5], "optB88-vdW": [0.4, 0.4, 11.3, 11.8, 12.1], "RPBE": [-0.14, 0.0, 13.0, 13.1, 13.1], "log10_prefactor": 15.3}, {"step": "SiH3Cl* → SiH2Cl* + H*", "values": "as above"}, {"step": "SiH3Cl* → SiH3* + Cl*", "rev-vdW-DF2": [-1.19, 0.34, 7.9, 8.5, 8.9], "r²SCAN+rVV10": [-1.32, 0.41, 7.2, 7.9, 8.4], "optB88-vdW": [-1.19, 0.41, 7.2, 7.9, 8.4], "RPBE": [-1.22, 0.52, 6.0, 6.9, 7.6], "bonds_at_the_saddle": "Si–Cl 2.28 Å", "log10_prefactor": 11.5}], "(Cp)*": [{"step": "(Cp)* → cyclo[CCHCHCHCH]* + H*", "rev-vdW-DF2": [-0.09, 1.48, -0.1, 2.4, 4.2], "r²SCAN+rVV10": [-0.15, 1.57, -1.1, 1.6, 3.5], "optB88-vdW": [-0.03, 1.52, -0.5, 2.1, 3.9], "RPBE": [0.04, 1.42, 0.5, 2.9, 4.6], "bonds_at_the_saddle": "C–H 1.54 Å", "log10_prefactor": 15.5}]}, "the_precursor_alone": {"about": "One dose and purge of the precursor on the clean face at 400 °C, in rev-vdW-DF2's simulation.", "gases_given_off_less_taken_up_per_nm2": {"MoH2Cp2(g)": -3.2, "CpH(g)": 3.2, "H2(g)": 1.7}, "left_on_each_nm2": {"Mo(Cp)*": 2.9, "Mo(cyclo[CCHCHCHCH])*": 0.28, "H*": 0.14}, "one_of_its_routes": "MoH2Cp2(g) → Mo(Cp)* + CpH(g) + 1/2 H2(g)", "steps": [{"step": "MoH2Cp2(g) → MoH2Cp2*", "values": "as above"}, {"step": "MoH2Cp2* → MoHCp2* + H*", "values": "as above"}, {"step": "MoHCp2* → MoCp2* + H*", "values": "as above"}, {"step": "MoCp2* → Mo(Cp)* + (Cp)*", "values": "as above"}, {"step": "(Cp)* + H* → CpH*", "values": "as above"}, {"step": "CpH* → CpH(g)", "values": "as above"}, {"step": "2 H* → H2*", "times": "1/2", "values": "as above"}, {"step": "H2* → H2(g)", "times": "1/2", "values": "as above"}]}, "by_thermodynamics": {"about": "Each reactant's most favourable overall reaction by itself or with the film, whatever its rate, among the calculated solids and this network's gases, by rev-vdW-DF2's free energy at 300 °C.", "MoH2Cp2": {"reaction": "2 MoSi2(s) + MoH2Cp2(g) → 3 MoC(s) + 4 SiC(s) + 3 CH4(g)", "electronic energy, and free energy at 200, 300 and 400 °C with each gas at 1 bar, in eV": {"rev-vdW-DF2": [-5.44, -6.57, -6.76, -6.95], "r²SCAN+rVV10": [-5.77, -6.89, -7.08, -7.28], "optB88-vdW": [-6.06, -7.18, -7.37, -7.57], "RPBE": [-3.39, -4.51, -4.71, -4.9]}, "agreement": "The functionals agree on the sign at 300 °C, where they differ by up to 2.66 eV, or 41% of its mean size."}, "SiH3Cl": {"reaction": "SiH3Cl(g) → 3/4 Si(s) + 1/4 SiCl4(g) + 3/2 H2(g)", "electronic energy, and free energy at 200, 300 and 400 °C with each gas at 1 bar, in eV": {"rev-vdW-DF2": [-0.21, -0.53, -0.59, -0.65], "r²SCAN+rVV10": [-0.18, -0.5, -0.56, -0.62], "optB88-vdW": [-0.17, -0.5, -0.56, -0.62], "RPBE": [-0.01, -0.33, -0.39, -0.45]}, "agreement": "The functionals agree on the sign at 300 °C, where they differ by up to 0.20 eV, or 38% of its mean size."}}, "decomposition_in_the_gas": {"method": "Single points in Gaussian bases in our DFT code, on PBE0-D3(BJ) structures, for the single steps that a search with the learned potential OrbMol-v2 found likeliest. Saddles have transition-state theory's rates, and bonds that break without one a ceiling, from rejoining at every collision. The rates are for 10 Pa of the vapour in 100 Pa of N2, and are forward ones alone, so less is lost where the products rejoin. Surfaces, chains and routes of several steps aren't counted, and can be far faster. Against 5 measured rates of silanes' and aluminium alkyls' eliminations at high pressure, the rates were off by a mean factor of 18.1 in ωB97M-V, 19.8 in PBE0-D3(BJ) and 86.0 in r²SCAN-D4. As free-energy barriers, in ωB97M-V, 8 differences between them of over 0.2 eV (0.68 on average) were 29% off, and 100% had the right sign. So ωB97M-V missed our pass mark (tenfold, with differences under 50% off and 85% right in sign). No transition metal's rate was checked, nor the slowing at low pressure. These rates aren't in the simulation.", "MoH2Cp2": {"fastest_at_400_°C": "MoH2Cp2 → MoCp2 + H2", "doubts": ["Some of these results are doubtful; see the notes after them."], "log10 of a ceiling on the calculated channels' forward rate per second at 200, 300 and 400 °C": {"ωB97M-V": [-1.3, 1.6, 3.7], "PBE0-D3(BJ)": [-1.9, 1.2, 3.3], "r²SCAN-D4": [-2.4, 0.8, 3.0], "ωB97M(2)": [-4.0, -0.6, 1.8]}, "notes_on_the_results": {"doubts": ["The fastest channel, MoH2Cp2 → MoCp2 + H2, needs a change of spin, so its real rate may be lower by many powers of ten.", "CCSD(T)'s barrier of MoH2Cp2 → MoCp2 + H2 isn't given, as its restricted orbitals can't hold opposed spins."]}}, "SiH3Cl": {"fastest_at_400_°C": "SiH3Cl → SiHCl + H2", "log10 of the calculated channels' forward rate per second at 200, 300 and 400 °C": {"ωB97M-V": [-16.1, -11.2, -7.7], "PBE0-D3(BJ)": [-14.9, -10.2, -6.9], "r²SCAN-D4": [-14.4, -9.8, -6.6], "ωB97M(2)": [-17.2, -12.1, -8.5], "CCSD(T)": [-16.5, -11.5, -8.0]}}}}, "simulated_growth": {"about": "Simulated every 25 °C. Growth is the metal's atoms a nm² in the last cycle, and counts from 0.15. It's unlimited, as in chemical vapour deposition, if it's over 30 or if a dose of the precursor by itself still deposits over a quarter as much after 200 to 1,900 s of it, on the shared steps, which lack any traps or routes that this cycle's add. That deposit may then still be changing, by tenfold or more. What one reactant deposits otherwise is named at about that share, and etching is a net loss of the metal. Such rates assume an endless supply of gas. Self-limited growth needn't be saturated, since the cycle may clear the residues that stop a reactant by itself. A window is where growth is self-limited, the metal's share of the deposit is within 9 at.% of the film's, the precursor doesn't go on depositing with its residues, and no foreign solid is named. One is named only if it's favoured at the end of every dose (in unlimited growth, of the precursor's), among the elements and the incomplete set of compounds, nearly all binary, that were calculated. The face also has to hold over one atom a nm² of each of its foreign elements, even if only in whole ligands, so a solid may be favoured within a window too. Of several, the one that gains most for each of its atoms is named, though another may be more stable. All four functionals put every checked deposition from a halide, a carbonyl or RuO4 too far uphill, by about half of its enthalpy's mean size, so a lack of growth, or etching, may be false even where they agree.", "doubt": "Any metal from the precursor by itself grows at this compound face's rates, though it would soon cover the face, so such growth may be false. The precursor's carbon has no sink in the model's main runs, so any that stays shuts the face, and limits the growth by assumption. A lack of deposition by the precursor alone, or a window's upper end, is therefore no sign that it's stable. In the other limit, if its carbon can also become graphite with no barrier, which may be too easy, the precursor alone still stops up to 650 °C in rev-vdW-DF2. Other residues, or fragments that don't reach bare C, can still shut the face, so that is no sign of stability either. Near or below the simulated amounts of Si*, DFT's layers rebuild the face or react, so their saturation is unsure, and a real face may go on reacting.", "rev-vdW-DF2": {"outcomes": {"50 to 200 °C": "no growth of MoSi2", "225 to 625 °C": "no growth of MoSi2, with solid SiC favoured", "650 °C": "self-limited growth, with solid SiC favoured"}, "°C": [100, 150, 200, 250, 300, 350, 400], "Mo in a cycle": [0, 0, 0, 0, 0, 0, 0], "Si in a cycle": [0, 0, 0, 0, 0, 0, 0], "Mo from the precursor alone, with no sink for its carbon": [0, 0, 0, 0, 0, 0, 0], "Mo from the precursor alone, if its residues can form solids, and its carbon graphite, with no barrier": [0, 0, 0, 0, 0, 0, 0], "C left in broken ligands by its first dose": [8.3, 2.8, 0.47, 0.051, 0.022, 0.15, 1.5], "at_400_°C_where_the_cycles_give_no_growth": {"left_on_each_nm2": {"Si*": 17, "Mo(cyclo[CCHCHCHCH])*": 3.2}, "most_limiting_step": "The face is still slowly filling with C, of which the doses remove less than they bring."}}, "r²SCAN+rVV10": {"outcomes": {"50 to 250 °C": "no growth of MoSi2", "275 to 650 °C": "no growth of MoSi2, with solid SiC favoured"}, "°C": [100, 150, 200, 250, 300, 350, 400], "Mo in a cycle": [0, 0, 0, 0, 0, 0, 0], "Si in a cycle": [0, 0, 0, 0, 0, 0, 0], "Mo from the precursor alone, with no sink for its carbon": [0, 0, 0, 0, 0, 0, 0], "Mo from the precursor alone, if its residues can form solids, and its carbon graphite, with no barrier": [0, 0, 0, 0, 0, 0, 0], "C left in broken ligands by its first dose": [11, 4.5, 1.0, 0.14, 0.017, 0.026, 0.23], "at_400_°C_where_the_cycles_give_no_growth": {"left_on_each_nm2": {"Si*": 17, "Mo(cyclo[CCHCHCHCH])*": 3.1, "Mo(Cp)*": 0.17, "H*": 0.053}}}, "optB88-vdW": {"outcomes": {"50 to 200 °C": "no growth of MoSi2", "225 to 575 °C": "no growth of MoSi2, with solid SiC favoured", "600 °C": "self-limited growth, with solid SiC favoured", "625 to 650 °C": "self-limited growth, with solid SiC favoured; the precursor by itself deposits more if its residues can form MoC"}, "°C": [100, 150, 200, 250, 300, 350, 400], "Mo in a cycle": [0, 0, 0, 0, 0, 0, 0], "Si in a cycle": [0, 0, 0, 0, 0, 0, 0], "Mo from the precursor alone, with no sink for its carbon": [0, 0, 0, 0, 0, 0, 0], "Mo from the precursor alone, if its residues can form solids, and its carbon graphite, with no barrier": [0, 0, 0, 0, 0, 0, 0], "C left in broken ligands by its first dose": [8.4, 3.2, 0.57, 0.034, 0.0064, 0.059, 0.6], "at_400_°C_where_the_cycles_give_no_growth": {"left_on_each_nm2": {"Si*": 17, "Mo(cyclo[CCHCHCHCH])*": 3.2}, "most_limiting_step": "Mo(cyclo[CCHCHCHCH])* → Mo* + cyclo[CCHCHCHCH]*, in the dose and purge of SiH3Cl. Its barrier on the bare face is 2.93 eV. Made ten times faster both ways, it raises the growth a few cycles later from 3.5e-06 to 3.5e-05, the most of 4 tried that pile up no residue. Over the last 20 of 200 more cycles the mean growth is 3.5e-05 with that haste, and 3.5e-06 without. It makes a bare adatom, which real growth may not need."}}, "RPBE": {"outcomes": {"50 to 400 °C": "no growth of MoSi2", "425 to 550 °C": "no growth of MoSi2, with solid SiC favoured", "575 to 650 °C": "no growth of MoSi2"}, "°C": [100, 150, 200, 250, 300, 350, 400], "Mo in a cycle": [0, 0, 0, 0, 0, 0, 0], "Si in a cycle": [0, 0, 0, 0, 0, 0, 0], "Mo from the precursor alone, with no sink for its carbon": [0, 0, 0, 0, 0, 0, 0], "Mo from the precursor alone, if its residues can form solids, and its carbon graphite, with no barrier": [0, 0, 0, 0, 0, 0, 0], "C left in broken ligands by its first dose": [0, 0, 0, 0, 0, 0, 0.0072], "at_400_°C_where_the_cycles_give_no_growth": {"left_on_each_nm2": {"Si*": 8.1, "Mo(cyclo[CCHCHCHCH])*": 0.12, "H*": 0.072, "Mo(Cp)*": 0.05}, "most_limiting_step": "The face is still slowly filling with C, of which the doses remove less than they bring."}}, "rev-vdW-DF2, if every adsorbate crowds every other": {"50 to 225 °C": "no growth of MoSi2", "250 to 600 °C": "no growth of MoSi2, with solid SiC favoured", "625 to 650 °C": "no growth of MoSi2"}, "rev-vdW-DF2, if a metal atom can join or leave the film with one halogen, as at a kink": {"50 to 200 °C": "no growth of MoSi2", "225 to 625 °C": "no growth of MoSi2, with solid SiC favoured", "650 °C": "self-limited growth, with solid SiC favoured"}}, "one_simulated_cycle": {"about": "Cycle 5 of rev-vdW-DF2's simulation at 650 °C, on each nm². Only the largest amounts are given.", "doses": [{"dose": "MoH2Cp2", "gases_given_off_less_taken_up": {"C2H2(g)": 0.51, "H2(g)": 0.34, "MoH2Cp2(g)": -0.32, "CpH(g)": 0.21}, "left_after_its_purge": {"Si*": 17, "Mo(cyclo[CCHCHCHCH])*": 3.1}, "change_in_solids": {"MoSi2(s)": 0.1}}, {"dose": "SiH3Cl", "gases_given_off_less_taken_up": {"H2(g)": 1.4, "SiH3Cl(g)": -1.1, "C2H2(g)": 0.54, "SiCl2(g)": 0.43, "HCl(g)": 0.2, "CpH(g)": 0.009}, "left_after_its_purge": {"Si*": 17, "Mo(cyclo[CCHCHCHCH])*": 2.9}, "change_in_solids": {"MoSi2(s)": 0.21}}]}, "simulated_window_up_to_400_°C": {"rev-vdW-DF2": "none", "r²SCAN+rVV10": "none", "optB88-vdW": "none", "RPBE": "none", "agreement": "No functional has one.", "rev-vdW-DF2, if every adsorbate crowds every other": "none", "rev-vdW-DF2, if a metal atom can join or leave the film with one halogen, as at a kink": "none"}}